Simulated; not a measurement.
{"formula": "MgMnSnS4", "space_group": "Imma", "property": "Mössbauer parameters", "of": {"nucleus": "119Sn"}, "method": {"name": "r²SCAN", "program": "dft", "known_error": "In our tests its isomer shifts missed 27 measured ones by 0.12 mm/s on average, and its splittings were typically a quarter off, and too large for tin(II)."}, "notes": ["The parameters are for atoms at rest. Velocities are for the γ ray of 23.87 keV. The splitting has the sign of eQVzz, for the excited level's tabulated quadrupole moment Q of −132 mb (Stone, IAEA, INDC(NDS)-0833, 2021).", "The hyperfine field rests on the calculated magnetic order, leaves out its orbital and dipolar parts, and isn't given as a value. At Sb in Pd₂MnSb it was 15% too large (Phys. Rev. C 13, OSTI 7362589).", "The isomer shift is against CaSnO₃ or SnO₂, from the density at the nucleus by a straight line that is fitted to the measured shifts of 27 sites. How well it ranks similar crystals hasn't been tested.", "Spin–orbit coupling is left out, which can move the gradients at and beside Sn. In our tests it moved some heavy elements' by next to nothing, and Bi's in Bi₂Se₃ by over half.", "The gradients are those of the magnetic state, whose order, uneven filling of the orbitals or slight distortion can give a site a gradient or an asymmetry that the structure's symmetry forbids.", "The remaining notes are on the crystal's structure and ground state.", "r²SCAN can give a metal moments that are too large, or that the real one lacks, and can choose the wrong order."], "caution": "The crystal's structure or ground state is in some doubt; see the notes after the results.", "structure": {"cell": {"a": 7.475, "b": 7.615, "c": 10.586}, "sites": [["Mg", "4e", 0, 0.25, 0.6424], ["Mn", "4c", 0.25, 0.25, 0.25], ["Sn", "4a", 0, 0, 0], ["S", "8h", 0, 0.0211, 0.2375], ["S", "8i", 0.2387, 0.25, 0.0049]], "relaxed_in": "r²SCAN", "starting_structure": "a calculated one from the Alexandria database"}, "values": {"sites": {"Sn": {"isomer_shift_mm_per_s": 1.18, "quadrupole_splitting_mm_per_s": 0.67, "Vzz_1e21_V_per_m2": -7.97, "asymmetry": 0.21, "Vzz_axis": "along c (towards a neighbouring S)", "contact_hyperfine_field_T": null}}}, "ground_state": {"method": "r²SCAN", "program": "dft", "energy_above_hull_meV_per_atom": 37, "magnetic_order": "antiferromagnetic"}, "notes_on_the_results": {"notes": ["At Sn the calculation gives a contact hyperfine field of zero.", "By Löwdin's projections, Sn's valence shell holds 1.18 s and 1.96 p electrons, of which the p orbital along the axis of Vzz holds 0.67 electrons, and the two across it 0.64 each on average. These counts move charge from anions to cations, so they compare only between sites with like neighbours, and to about 0.03 electron. In our tests an imbalance of under 0.2 electron followed the gradient poorly. In a few test crystals an s electron was worth about +3.6 mm/s of shift, and a p electron −0.4.", "The remaining notes are on the crystal's structure and ground state.", "The ground state's bands, in r²SCAN, touch or overlap only slightly, and that functional can close a real gap."]}, "run_times": {"this_property": ["r²SCAN single point with electric field gradients, 2 runs (28 atoms, spin-polarised): 23 s (96 k-points) and 36 s (200 k-points) on 16 vCPUs (AMD EPYC).", "r²SCAN single point (28 atoms, 150 k-points, spin-polarised): 48 s on 16 vCPUs (AMD EPYC).", "Together these used 29 vCPU-minutes."]}}